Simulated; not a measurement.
{"formula": "Cs2KMnF6", "space_group": "Fm-3m", "property": "formation and cohesive energy", "units": {"formation energy": "eV per atom", "cohesive energy": "eV per atom"}, "notes": ["These energies are for 0 K, without zero-point motion, and without spin–orbit coupling unless their method names it.", "The starting structure is a calculated one from the Materials Project, with 10 atoms in the primitive cell.", "The ground states with a U are in r²SCAN+U (U = 1.7 eV on Mn) and PBE+U (U = 3.9 eV on Mn).", "Each ground state has the lowest of a few collinear magnetic orders, which needn't be the real crystal's.", "A method without structure_from relaxed the crystal itself. Its time sums all of its runs on this crystal, with any search of magnetic orders. A method with structure_from starts from that ground state, whose runs its time leaves out, and so does one with relaxed_again_from, which then relaxes the crystal by its own method. Runs on elements and free atoms, which many crystals share, are mostly left out too. Machines differ, so like runs' times can differ severalfold. K-points are counted before symmetry."], "calculated": {"the local density approximation": [{"method": "LDA", "program": "our DFT code", "notes": ["Its PAW files were made for PBE, and in tests two programs' LDA formation energies typically differed by 0.01 eV per atom, and by 0.02 in oxides."], "values": {"formation energy": -2.884}, "magnetic_order": "ferromagnetic, undecided", "vCPU_hours": 0.4, "longest_run": "Our DFT code, LDA single point (40 atoms, 64 k-points, spin-polarised, light settings): 28 s on 16 vCPUs (Intel Xeon)"}], "GGAs": [{"method": "BLYP", "program": "our DFT code", "values": {"formation energy": -2.817}, "magnetic_order": "ferromagnetic, undecided", "vCPU_hours": 0.3, "longest_run": "Our DFT code, BLYP relaxation (10 atoms, 192 k-points, spin-polarised, 9 steps): 19 s on 16 vCPUs (AMD EPYC)"}, {"method": "PBE", "program": "our DFT code", "values": {"formation energy": -2.712}, "magnetic_order": "ferromagnetic, undecided", "vCPU_hours": 0.22, "longest_run": "Our DFT code, PBE single point with band energies (10 atoms, 192 k-points, bands at 71 k-points, spin-polarised): 12 s on 4 vCPUs (AMD EPYC)"}, {"method": "PBEsol", "program": "our DFT code", "values": {"formation energy": -2.707}, "magnetic_order": "ferromagnetic, undecided", "vCPU_hours": 0.44, "longest_run": "Our DFT code, PBEsol single point (40 atoms, 64 k-points, spin-polarised, light settings): 30 s on 16 vCPUs (Intel Xeon)"}, {"method": "revPBE", "program": "our DFT code", "values": {"formation energy": -2.624}, "magnetic_order": "ferromagnetic, undecided", "vCPU_hours": 0.22, "longest_run": "Our DFT code, revPBE single point with band energies (10 atoms, 192 k-points, bands at 60 k-points, spin-polarised): 11 s on 4 vCPUs (AMD EPYC)"}, {"method": "RPBE", "program": "our DFT code", "values": {"formation energy": -2.639}, "magnetic_order": "ferromagnetic, undecided", "vCPU_hours": 0.23, "longest_run": "Our DFT code, RPBE relaxation (10 atoms, 6×6×6 k-mesh, spin-polarised, 6 steps): 14 s on 4 vCPUs (AMD EPYC)"}], "GGAs with dispersion forces": [{"method": "BEEF-vdW", "program": "VASP 6.6.1", "values": {"formation energy": -2.887}, "magnetic_order": "ferromagnetic, undecided"}, {"method": "optB86b-vdW", "program": "VASP 6.6.1", "values": {"formation energy": -2.88}, "magnetic_order": "ferromagnetic, undecided"}, {"method": "optB88-vdW", "program": "VASP 6.6.1", "values": {"formation energy": -2.952}, "magnetic_order": "ferromagnetic, undecided"}, {"method": "PBE+D3", "program": "our DFT code", "values": {"formation energy": -2.772}, "magnetic_order": "ferromagnetic, undecided", "vCPU_hours": 0.23, "longest_run": "Our DFT code, PBE+D3 single point (20 atoms, 64 k-points, spin-polarised, light settings): 15 s on 4 vCPUs (Intel Xeon)"}, {"method": "rev-vdW-DF2", "program": "VASP 6.6.1", "values": {"formation energy": -2.85}, "magnetic_order": "ferromagnetic, undecided"}, {"method": "revPBE+D3", "program": "our DFT code", "values": {"formation energy": -2.72}, "magnetic_order": "ferromagnetic, undecided", "vCPU_hours": 0.21, "longest_run": "Our DFT code, revPBE+D3 single point with band energies (10 atoms, 192 k-points, bands at 21 k-points, spin-polarised): 17 s on 4 vCPUs (Intel Xeon)"}, {"method": "rVV10", "program": "VASP 6.6.1", "values": {"formation energy": -2.889}, "magnetic_order": "ferromagnetic, undecided"}, {"method": "vdW-DF-cx", "program": "VASP 6.6.1", "values": {"formation energy": -2.811}, "magnetic_order": "ferromagnetic, undecided", "notes_on_the_results": {"notes": ["Its formation energy is from bcc Cs (space group Im-3m), bcc K (space group Im-3m), antiferromagnetic fcc Mn (space group Fm-3m, not its usual form) and F₂ molecules."]}}, {"method": "vdW-DF2", "program": "VASP 6.6.1", "values": {"formation energy": -3.026}, "magnetic_order": "ferromagnetic, undecided"}, {"method": "vdW-DF3-opt2", "program": "VASP 6.6.1", "values": {"formation energy": -2.876}, "magnetic_order": "ferromagnetic, undecided", "notes_on_the_results": {"notes": ["Its formation energy is from bcc Cs (space group Im-3m), bcc K (space group Im-3m), antiferromagnetic fcc Mn (space group Fm-3m, not its usual form) and F₂ molecules."]}}], "meta-GGAs": [{"method": "LAK", "program": "VASP 6.6.1", "values": {"formation energy": -3.163}, "magnetic_order": "ferromagnetic, undecided"}, {"method": "MS2", "program": "VASP 6.6.1", "values": {"formation energy": -2.784}, "magnetic_order": "ferromagnetic, undecided", "notes_on_the_results": {"notes": ["Its formation energy is from bcc Cs (space group Im-3m), bcc K (space group Im-3m), antiferromagnetic distorted δ-Mn (space group I4/mmm, not its usual form) and F₂ molecules."]}}, {"method": "revTPSS", "program": "VASP 6.6.1", "notes": ["In our tests this functional took one or more elements, which it isn't run on, to energies that seem too low by over 0.1 eV per atom. A compound could do the same."], "values": {"formation energy": -2.701}, "magnetic_order": "ferromagnetic, undecided"}, {"method": "r²SCAN", "program": "our DFT code", "values": {"formation energy": -3.042, "cohesive energy": 4.11}, "magnetic_order": "ferromagnetic, undecided", "vCPU_hours": 0.54, "longest_run": "Our DFT code, r²SCAN single point (10 atoms, 200 k-points, spin-polarised): 29 s on 4 vCPUs (Intel Xeon)", "notes_on_the_results": {"notes": ["Its formation energy is from bcc Cs (space group Im-3m), bcc K (space group Im-3m), antiferromagnetic δ-Mn (space group Im-3m, lower in r²SCAN than its usual form) and F₂ molecules."]}}, {"method": "r²SCAN", "program": "VASP 6.6.1", "values": {"formation energy": -3.05, "cohesive energy": 4.1}, "magnetic_order": "ferromagnetic, undecided", "notes_on_the_results": {"notes": ["Its formation energy is from bcc Cs (space group Im-3m), bcc K (space group Im-3m), antiferromagnetic δ-Mn (space group Im-3m, lower in r²SCAN than its usual form) and F₂ molecules."]}}, {"method": "r²SCAN+D3", "program": "our DFT code", "values": {"formation energy": -3.075}, "magnetic_order": "ferromagnetic, undecided", "vCPU_hours": 0.42, "longest_run": "Our DFT code, r²SCAN+D3 relaxation (20 atoms, 64 k-points, spin-polarised, 9 steps): 21 s on 16 vCPUs (Intel Xeon)"}, {"method": "r²SCAN+D4", "program": "our DFT code", "values": {"formation energy": -3.061}, "magnetic_order": "ferromagnetic, undecided", "vCPU_hours": 0.42, "longest_run": "Our DFT code, r²SCAN+D4 single point with band energies (10 atoms, 200 k-points, bands at 36 k-points, spin-polarised): 24 s on 4 vCPUs (Intel Xeon)"}, {"method": "r²SCAN+rVV10", "program": "our DFT code", "values": {"formation energy": -3.092, "cohesive energy": 4.22}, "magnetic_order": "ferromagnetic, undecided", "vCPU_hours": 0.56, "longest_run": "Our DFT code, r²SCAN+rVV10 relaxation (20 atoms, 64 k-points, spin-polarised, 9 steps): 24 s on 16 vCPUs (Intel Xeon)", "notes_on_the_results": {"notes": ["Its formation energy is from bcc Cs (space group Im-3m), bcc K (space group Im-3m), antiferromagnetic δ-Mn (space group Im-3m, lower in r²SCAN+rVV10 than its usual form) and F₂ molecules."]}}, {"method": "SCAN", "program": "VASP 6.6.1", "values": {"formation energy": -3.065}, "magnetic_order": "ferromagnetic, undecided"}], "functionals with a Hubbard U": [{"method": "PBE+U", "program": "our DFT code", "is_fitted_to_such_measurements": true, "notes": ["The reference energies of O₂, F₂, Cl₂ and each metal with a U, and most values of U, were fitted to measured formation enthalpies, which may have included this crystal's."], "values": {"formation energy": -3.002}, "magnetic_order": "ferromagnetic, undecided", "vCPU_hours": 0.27, "longest_run": "Our DFT code, PBE+U search for the lowest filling of the orbitals (10 atoms, 16 k-points, spin-polarised, light settings): 29 s on 4 vCPUs (Intel Xeon)"}, {"method": "r²SCAN+U", "program": "our DFT code", "is_fitted_to_such_measurements": true, "notes": ["The reference energies of O₂, F₂, Cl₂ and each metal with a U, and most values of U, were fitted to measured formation enthalpies, which may have included this crystal's."], "values": {"formation energy": -3.024}, "magnetic_order": "ferromagnetic, undecided", "vCPU_hours": 0.55, "longest_run": "Our DFT code, r²SCAN+U search for the lowest filling of the orbitals (10 atoms, 16 k-points, spin-polarised, light settings): 86 s on 4 vCPUs (Intel Xeon)"}], "hybrid functionals": [{"method": "B3LYP", "program": "our DFT code", "values": {"formation energy": -3.022}, "magnetic_order": "ferromagnetic, undecided", "vCPU_hours": 3.7, "longest_run": "Our DFT code, B3LYP single point (20 atoms, 16 k-points, spin-polarised): 3.2 min on 16 vCPUs (Intel Xeon)"}, {"method": "HSE06", "program": "our DFT code", "values": {"formation energy": -2.897}, "magnetic_order": "ferromagnetic, undecided", "vCPU_hours": 3.9, "longest_run": "Our DFT code, HSE06 relaxation (20 atoms, 16 k-points, spin-polarised, 6 steps): 3.5 min on 16 vCPUs (Intel Xeon)"}, {"method": "HSEsol", "program": "our DFT code", "values": {"formation energy": -2.931}, "magnetic_order": "ferromagnetic, undecided", "vCPU_hours": 5.9, "longest_run": "Our DFT code, HSEsol relaxation (20 atoms, 16 k-points, spin-polarised, 5 steps): 4.8 min on 16 vCPUs (AMD EPYC)"}, {"method": "PBE0", "program": "our DFT code", "values": {"formation energy": -2.913}, "magnetic_order": "ferromagnetic, undecided", "vCPU_hours": 3.1, "longest_run": "Our DFT code, PBE0 single point (20 atoms, 16 k-points, spin-polarised): 2.3 min on 16 vCPUs (Intel Xeon)"}, {"method": "r²SCAN0", "program": "our DFT code", "values": {"formation energy": -3.105}, "magnetic_order": "ferromagnetic, undecided", "vCPU_hours": 2.7, "longest_run": "Our DFT code, r²SCAN0 single point (20 atoms, 16 k-points, spin-polarised): 2.4 min on 16 vCPUs (Intel Xeon)"}, {"method": "r²SCANh", "program": "our DFT code", "values": {"formation energy": -3.073}, "magnetic_order": "ferromagnetic, undecided", "vCPU_hours": 2.3, "longest_run": "Our DFT code, r²SCANh relaxation (20 atoms, 16 k-points, spin-polarised, 6 steps): 81 s on 16 vCPUs (AMD EPYC)"}]}, "without_a_value": [{"methods": ["AM05 in VASP"], "why": "It ran, and gave no value of this that we count. Its report says: Elemental F couldn't be calculated in AM05, so there is no formation energy."}, {"methods": ["OFR2 in VASP"], "why": "Our set-up doesn't run it."}], "notes_on_the_results": {"notes_on_several_methods": [{"methods": ["LDA", "MS2", "revTPSS", "r²SCAN in our DFT code", "r²SCAN+D3", "r²SCAN+D4", "r²SCAN+rVV10", "PBE+U", "r²SCAN+U", "B3LYP", "HSE06", "HSE06+D3", "HSEsol", "PBE0", "r²SCAN0", "r²SCANh"], "note": "Its relaxed structure has space group I4/mmm."}, {"methods": ["BLYP", "PBE", "PBEsol", "revPBE", "RPBE", "BEEF-vdW"], "note": "Its formation energy is from bcc Cs (space group Im-3m), bcc K (space group Im-3m), α-Mn (space group I-43m, taken as ferrimagnetic, unlike the real metal) and F₂ molecules."}, {"methods": ["optB86b-vdW", "optB88-vdW", "PBE+D3", "rev-vdW-DF2", "revPBE+D3", "rVV10", "vdW-DF2", "revTPSS"], "note": "Its formation energy is from bcc Cs (space group Im-3m), bcc K (space group Im-3m), antiferromagnetic γ-Mn (space group I4/mmm, not its usual form) and F₂ molecules."}, {"methods": ["LAK", "r²SCAN+D3", "r²SCAN+D4", "SCAN", "B3LYP", "HSE06", "HSEsol", "PBE0", "r²SCAN0", "r²SCANh"], "note": "Its formation energy is from bcc Cs (space group Im-3m), bcc K (space group Im-3m), antiferromagnetic δ-Mn (space group Im-3m, not its usual form) and F₂ molecules."}]}}